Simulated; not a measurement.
{"formula": "Al2SbO6", "space_group": "P4_2/mnm", "property": "Bader charges", "method": {"name": "r²SCAN, with Bader's analysis of the density", "program": "our DFT code", "known_error": "In our tests on over 100 crystals, our DFT code's and VASP's mean charges of an element differed by 0.01 e in the median, and by about 0.3 e at most, in perchlorates, where our DFT code's match a calculation with all the electrons."}, "notes": ["Sites are numbered by element in the order of the structure's list, and are given only where an element's atoms differ by 0.05 e or more.", "A Bader charge is not an oxidation state: in a salt it's usually smaller, and in an alloy it also counts how the atoms share the space.", "Our own script averages the atoms' charges, and gives any maximum of the density on a bond between two like atoms of a non-metal or metalloid to those atoms.", "Electrons between the atoms, as in an electride, count as an atom's unless the density has a maximum there.", "The values leave out spin–orbit coupling.", "The remaining notes are on the crystal's structure and ground state.", "r²SCAN can give a metal moments that are too large, or that the real one lacks, and can choose the wrong order."], "caution": "The crystal's structure or ground state is in some doubt; see the notes after the results.", "structure": {"cell": {"a": 4.488, "c": 8.794}, "sites": [["Al", "4e", 0, 0, 0.3355], ["Sb", "2a", 0, 0, 0], ["O", "4f", 0.3102, 0.3102, 0], ["O", "8j", 0.3, 0.3, 0.3267]], "relaxed_in": "r²SCAN", "starting_structure": "a calculated one from the Alexandria database"}, "values": {"mean_charges_e": {"Al": 2.6, "Sb": 3.12, "O": -1.39}, "charges_of_unlike_sites_e": {"O1": -1.44, "O2": -1.36}, "mean_basin_volumes_Å3": {"Al": 3.2, "Sb": 8.7, "O": 12.3}}, "ground_state": {"method": "r²SCAN", "program": "our DFT code", "energy_above_hull_meV_per_atom": 108, "magnetic_order": "ferromagnetic", "kind_of_order_is_decided_in_this_method": false}, "notes_on_the_results": {"notes": ["The remaining notes are on the crystal's structure and ground state.", "The magnetic order is undecided, since a rougher run with opposed spins, which are slight within the atomic spheres, ended near or below parallel spins and wasn't followed up.", "The crystal's carriers and moments are those of holes in its anions' p bands. A functional without exact exchange spreads such holes too far, and so can a hybrid on the same symmetric structure. A real crystal would probably trap them, on single anions or in bonds between two, and not be a magnetic metal."]}, "run_times": {"this_property": ["Our DFT code, r²SCAN single point with Bader charges (18 atoms, 486 k-points, spin-polarised): 27 s on 16 vCPUs (Intel Xeon)."]}}